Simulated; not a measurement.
{"formula": "Sc0.375Bi0.625VO4", "space_group": "I4_1/amd", "property": "random alloy", "of": {"alloy": "Sc1-xBixVO4", "x": 0.625}, "method": {"name": "r²SCAN on a special quasirandom cell of 96 atoms, at 0 K and without the entropy of mixing; the gap is HSE06's without spin–orbit coupling, self-consistent on one k-point, plus what a dense mesh adds in the end members, and with degenerate band edges averaged", "program": "The DFT code, and icet 4.0 for the arrangement", "known_error": "In our tests on 25 oxides of early transition metals to which it gave 2 to 4 eV, HSE06 missed the measured gap, mostly an edge of absorption, by 0.4 eV on average, and was usually too wide."}, "notes": ["The gap with spin–orbit coupling is HSE06's, less the 0.02 eV that the coupling takes from the end members' gaps in r²SCAN, in proportion.", "In our tests two codes' mixing energies differed by up to 1.3 meV per atom, which here would be 0.03 eV in the interaction parameter.", "The distances are means over each shared site's 8 nearest atoms.", "Our list of phases has no other structure of this formula, so none was compared.", "Coordinates of k are in the reciprocal axes of the conventional cell."], "caution": "Some of these results are doubtful; see the notes after them.", "structure": {"origin_choice": 2, "cell": {"a": 7.113, "c": 6.331}, "sites": [[{"Sc": 0.375, "Bi": 0.625}, "4a", 0, 0.75, 0.125], ["V", "4b", 0, 0.25, 0.375], ["O", "16h", 0, 0.0647, 0.2032]], "relaxed_in": "r²SCAN", "starting_structure": "one between the relaxed ScVO4 and BiVO4, both begun in the structure of ScVO4, which is a measured one from the Crystallography Open Database"}, "values": {"band_gap_eV": 3.98, "band_gap_with_spin_orbit_eV": 3.96, "gap_type": null, "bowing_at_this_x_eV": null, "end_members_gaps_in_this_structure_eV": {"ScVO4": 4.16, "BiVO4": 3.75}, "mixing_energy_meV_per_atom": 19.4, "interaction_parameter_eV_per_shared_site": 0.498, "formation_energy_eV_per_atom": -2.48, "density_g_per_cm3": 5.44, "volume_Å3_per_atom": 13.35, "volume_above_vegards_law_percent": 0.3, "mean_nearest_neighbour_distances_Å": {"Sc–O": 2.29, "Bi–O": 2.43}}, "ground_state": {"method": "r²SCAN", "program": "dft", "energy_above_hull_meV_per_atom": 19}, "notes_on_the_results": {"notes": ["The valence top has only 44% of its weight near k = (0, 0, 0.67), unlike an end member's, so the gap counts as neither direct nor indirect. It may be narrower in a larger cell.", "The bowing has no value, since a band edge is unlike the end members'. Taken as they stand, the gaps would give 1.64 eV.", "That figure is of the gap from near k = (0, 0, 0.67) to Γ, which is 4.59 eV in ScVO4 and 4.23 in BiVO4.", "The structure is the supercell's average, in ScVO4's symmetry, and the atoms lie up to 0.35 Å from its sites. A learned potential took the relaxation's first steps, and DFT finished it.", "The formation energy is relative to rhombohedral Bi, hcp Sc (ferromagnetic in r²SCAN, unlike the real metal; the moments lower it by about 40 meV per atom), bcc V and O₂ molecules."]}, "run_times": {"this_property": ["r²SCAN single point, 7 runs (12 atoms): from 6 s (4×4×4 k-mesh, spin-polarised) to 9 s (256 k-points) on 4 vCPUs, summing to 49 s.", "r²SCAN relaxation, 4 runs (12 atoms): from 6 s (4×4×4 k-mesh, 2 steps) to 10 s (72 k-points, 7 steps) on 4 vCPUs, summing to 36 s.", "r²SCAN relaxation (96 atoms, 2×2×2 k-mesh, 6 steps): 88 s on 16 vCPUs (AMD EPYC).", "r²SCAN single point with band energies, 7 runs (12 atoms): from 5 s (2×2×2 k-mesh, bands at 2 k-points) to 10 s (4×4×4 k-mesh, bands at 61 k-points) on 4 vCPUs, summing to 52 s.", "r²SCAN single point with band energies (96 atoms, 1 k-point, bands at 2 k-points): 18 s on 16 vCPUs (AMD EPYC).", "The learned potential PET-OMat, first guess at the structure, which DFT may not use (12 atoms): 17 s on 4 vCPUs (AMD EPYC).", "The learned potential PET-MAD, relaxations of the shaken end members, with the choice of their supercell (96 atoms): 62 s on 4 vCPUs (AMD EPYC).", "HSE06 single point with band energies, 4 runs (12 atoms, bands at 2 k-points): from 11 s (32 k-points) to 41 s (4×4×4 k-mesh) on 16 vCPUs (AMD EPYC), summing to 1.8 min.", "icet and the learned potential PET-MAD, search for a special quasirandom structure, and its relaxation to start DFT from (96 atoms): 1.8 min on 4 vCPUs (AMD EPYC).", "r²SCAN+SOC single point with band energies, 2 runs (12 atoms, 2×2×2 k-mesh, bands at 2 k-points): 7 to 8 s each on 4 vCPUs (AMD EPYC).", "HSE06 single point with unfolded bands (96 atoms, 1 k-point, bands at 2 k-points): 14 min on 16 vCPUs (AMD EPYC).", "Together these used 5.1 vCPU-hours.", "Its runs, timed or not, include those on its pure end members."]}}